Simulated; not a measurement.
{"formula": "RbMoO(PO4)Cl", "space_group": "P4/nmm", "property": "dielectric response", "method": {"name": "r²SCAN+U (U = 2.7 eV on Mo) finite displacements for the vibrations and the Born charges, by forces and Berry phases, and HSE06 perturbation theory for the electronic permittivity, at 0 K, in its magnetic order and averaged over that order's domains", "program": "dft", "known_error": "In our tests of this method on magnetic insulators in which HSE06 gave a value, most of them with a U, the electronic permittivity was typically 5% from the measured one (12 crystals, whose mean errors reached 10%), and the static one typically 7% (15, many measured at room temperature, whose mean errors reached 21%), but no tested crystal had a moment on a 4d or 5d metal."}, "notes": ["Perturbation theory here doesn't take r²SCAN with spin, so the electronic permittivity is HSE06's, on the same structure.", "The indices and the reflectance, at normal incidence, hold well below the gap and above the vibrations, and the polarisability is by Clausius and Mossotti's relation. A single permittivity is a mean over directions, and the single index and the reflectance follow from the mean electronic permittivity. The principal indices are listed lowest first, and the birefringence is their spread.", "Tensors have x along a and y in the plane of a and b, and a Born tensor is that of the atom at its site's listed position, with a row for each direction of the field. An element's sites are numbered in the structure's order.", "The listed frequencies are harmonic, at Γ and transverse, with each degenerate set given once. Stability away from Γ wasn't calculated.", "The remaining notes are on the crystal's structure and ground state.", "The gap in r²SCAN+U may be too narrow, but a U on Mo or W can also open a gap in a crystal that is really a metal.", "r²SCAN+U can choose the wrong magnetic order, or give one to a crystal that really has none.", "A U can give moments to a compound with one d electron that really has none, as it does the metal SrVO₃, and VO₂, whose ions really pair."], "caution": "Some of these results are doubtful; see the notes after them.", "structure": {"origin_choice": 2, "cell": {"a": 6.486, "c": 7.547}, "sites": [["Rb", "2a", 0.75, 0.25, 0], ["Mo", "2c", 0.25, 0.25, 0.4121], ["P", "2b", 0.75, 0.25, 0.5], ["O", "2c", 0.25, 0.25, 0.6321], ["O", "8i", 0.25, 0.5618, 0.3764], ["Cl", "2c", 0.25, 0.25, 0.0649]], "relaxed_in": "r²SCAN+U (U = 2.7 eV on Mo)", "starting_structure": "a calculated one from the Materials Project"}, "values": {"static_permittivity": 7.82, "electronic_permittivity": 2.82, "ionic_permittivity": 5.0, "refractive_index": 1.68, "principal_refractive_indices": [1.637, 1.701, 1.701], "birefringence": 0.064, "reflectance_below_the_gap": 0.064, "electronic_polarisability_Å3_per_formula_unit": 14.3, "static_permittivity_tensor": [[8.84, 0, 0], [0, 8.84, 0], [0, 0, 5.79]], "electronic_permittivity_tensor": [[2.89, 0, 0], [0, 2.89, 0], [0, 0, 2.68]], "born_charges_e": [{"site": "Rb", "mean": 1.25, "tensor": [[1.18, 0, 0], [0, 1.18, 0], [0, 0, 1.4]]}, {"site": "Mo", "mean": 4.86, "tensor": [[5.24, 0, 0], [0, 5.24, 0], [0, 0, 4.1]]}, {"site": "P", "mean": 4.17, "tensor": [[4.98, 0, 0], [0, 4.98, 0], [0, 0, 2.55]]}, {"site": "O1", "mean": -1.08, "tensor": [[-0.68, 0, 0], [0, -0.68, 0], [0, 0, -1.9]]}, {"site": "O2", "mean": -2.0, "tensor": [[-1.04, 0, 0], [0, -3.87, -0.68], [0, -0.42, -1.1]]}, {"site": "Cl", "mean": -1.19, "tensor": [[-0.91, 0, 0], [0, -0.91, 0], [0, 0, -1.75]]}], "infrared_active_frequencies_cm-1": [60, 78, 108, 150, 214, 226, 254, 392, 522, 670, 988, 1011, 1139], "permittivity_that_each_adds": [0.3, 0.57, 1.11, 0.47, 0.27, 0.11, 0.69, 0.93, 0.0, 0.03, 0.46, 0.02, 0.04], "other_optical_frequencies_cm-1": [16, 57, 62, 69, 130, 141, 161, 189, 206, 215, 227, 334, 392, 394, 488, 511, 539, 655, 993, 1007, 1014, 1034, 1037], "highest_polar_longitudinal_frequency_cm-1": 1170}, "ground_state": {"method": "r²SCAN+U", "program": "dft", "energy_above_hull_meV_per_atom": 0, "magnetic_order": "antiferromagnetic"}, "notes_on_the_results": {"notes": ["Of the 5.00 that the ions add to the mean permittivity, 1.11 comes from the vibration at 108 cm⁻¹ (kinetic energy 94% O), 0.93 from that at 392 cm⁻¹ (81% O and 18% Mo) and 0.69 from that at 254 cm⁻¹ (71% O and 27% Mo). The lowest vibration that adds 0.1 or more is at 60 cm⁻¹ (61% Rb, 16% Mo and 14% O), and adds 0.30. The polar vibrations' mean frequency, weighted by what each adds and taken over inverse squares, is 125 cm⁻¹.", "The lowest optical vibration's kinetic energy is 100% O, and the highest one's 66% O and 34% P.", "The lowest frequency is too near zero to tell whether the crystal would distort, since for such a vibration a real one under 20 cm⁻¹ can't be told from an imaginary one.", "The structure's symmetry forbids piezoelectricity.", "For comparison, the crystal was relaxed again and calculated wholly in PBEsol, with a U of 4.38 eV on Mo. Its volume there is 0.7% smaller. Its gap on the k-mesh is then 2.25 eV. That gives a mean electronic permittivity of 3.07 and a static one of 8.81, with the lowest vibration at 29 cm⁻¹. That relaxation, and any run in PBEsol with phonons or Berry phases, count in this record's times, but not in its values."]}, "run_times": {"this_property": ["r²SCAN+U finite-difference Γ-point phonons with their ground state (36 atoms, 3×3×3 k-mesh, spin-polarised): 7.5 min on 16 vCPUs (Intel Xeon).", "r²SCAN+U single point with Berry-phase polarisation, 20 runs (36 atoms, 4×4×4 k-mesh, spin-polarised): 26 s to 2.4 min each on 16 vCPUs, summing to 23 min.", "HSE06 single point (36 atoms, 2×2×2 k-mesh, spin-polarised): 8.9 min on 16 vCPUs (Intel Xeon).", "HSE06 DFPT permittivity and Born charges with their ground state (36 atoms, 2×2×2 k-mesh, further k-points of its own for the field's response, spin-polarised): 8.1 min on 32 vCPUs (Intel Xeon).", "PBEsol+U single point, 3 runs (36 atoms, spin-polarised): from 22 s (16 k-points) to 29 s (75 k-points) on 4 vCPUs, summing to 77 s.", "PBEsol+U search for the lowest filling of the orbitals (36 atoms, 9 k-points, spin-polarised, light settings): 39 s on 4 vCPUs (Intel Xeon 6975P-C).", "PBEsol+U relaxation (36 atoms, 16 k-points, spin-polarised, 5 steps): 19 s on 4 vCPUs (AMD EPYC 9R45).", "PBEsol+U single point with band energies, 2 runs (36 atoms, 75 k-points, spin-polarised): 42 s (bands at 24 k-points) and 52 s (bands at 56 k-points) on 16 vCPUs (AMD EPYC).", "PBEsol+U single point with band energies (36 atoms, 75 k-points, bands at 11 k-points, spin-polarised): 4 s on one H100 GPU.", "PBEsol+U DFPT Γ-point phonons, permittivity and Born charges with their ground state (36 atoms, 3×3×3 k-mesh, further k-points of its own for the field's response, spin-polarised): 5.2 min on 16 vCPUs (Intel Xeon).", "Together these used 17 vCPU-hours and 4 s of an H100."]}}